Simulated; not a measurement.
{"formula": "FeRhAl2", "space_group": "P4/mmm", "property": "altermagnetism and spin splitting", "method": {"name": "r²SCAN", "program": "dft", "known_error": "Its classing of a given order agreed with a second analysis for all 137 antiferromagnets in our tests, so it is as sure as the calculated order and structure."}, "notes": ["In the calculated order, spins are opposed in all of the Fe–Fe pairs at 2.88 Å and in none at 4.08 Å. The real crystal's pattern can be another.", "The remaining notes are on the crystal's structure and ground state.", "r²SCAN puts the magnetic metals Cr, Fe and Co too low in energy beside many of their compounds, so one that has been made can seem unstable, most of all where that element is among its competing phases.", "r²SCAN can give a metal moments that are too large, or that the real one lacks, and can choose the wrong order."], "values": {"is_altermagnet": false, "largest_spin_moment_within_a_sphere_μB": 2.14}, "structure": {"cell": {"a": 2.884, "c": 6.221}, "sites": [["Fe", "1a", 0, 0, 0], ["Rh", "1b", 0, 0, 0.5], ["Al", "2h", 0.5, 0.5, 0.2508]], "relaxed_in": "r²SCAN", "starting_structure": "a calculated one from the Alexandria database"}, "ground_state": {"method": "r²SCAN", "program": "dft", "energy_above_hull_meV_per_atom": 35, "magnetic_order": "antiferromagnetic"}, "notes_on_the_results": {"notes": ["It isn't an altermagnet, since a translation takes one spin's atoms to the other's, which makes the two spins' bands the same at every k-point. None of the orders that were searched is one."]}}